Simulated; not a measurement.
{"formula": "BaAg2CuF6", "space_group": "P2_1/c", "property": "magnetic ground state among collinear orders", "method": {"name": "r²SCAN+U (U = 3 eV on Cu)", "program": "dft", "known_error": "It can choose the wrong order, or give one to a crystal that really has none, and on three antiferromagnets of divalent Cu in our tests, r²SCAN with a U made the strongest coupling 1.3 to 1.9 times the measured one. Its competing phases and elements may have used any of our builds. Put on one zero, their energies agreed within 0.13 meV per atom in nine of ten, but about one magnetic run in fifty ended in another state."}, "notes": ["The moments are spins alone, and a site's is that within a sphere whose radius is about 0.4 of its atom's shortest bond.", "A label such as F2 counts that element's sites, in the structure's order.", "In our tests on five chlorides and bromides, the gap in r²SCAN with a U was up to 1.5 eV too narrow. We have tested no fluoride, whose gap may be several eV too narrow.", "Where Cu is beyond divalent, the gap and the moments can be false: r²SCAN with a U gave both to LaCuO₃, whose films are paramagnetic metals (Wang et al., arXiv:2504.07369, 2025)."], "caution": "Some of these results are doubtful; see the notes after them.", "structure": {"cell": {"a": 5.97, "b": 5.945, "c": 10.017, "beta": 118.96}, "sites": [["Ag", "4e", 0.2853, 0.0502, 0.7622], ["Ba", "2a", 0, 0, 0], ["Cu", "2d", 0.5, 0, 0.5], ["F", "4e", 0.1147, 0.1026, 0.2797], ["F", "4e", 0.3293, 0.6826, 0.0785], ["F", "4e", 0.4235, 0.2377, 0.0859]], "relaxed_in": "r²SCAN+U (U = 3 eV on Cu)", "starting_structure": "a calculated one from the Alexandria database"}, "values": {"magnetic_order": "ferromagnetic", "kind_of_order_is_decided_in_this_method": false, "net_moment_μB_per_formula_unit": 1.0, "magnetisation_T": 0.075, "site_moments_μB": {"Cu": 0.8, "F2": 0.05, "F3": 0.04}, "list_of_orders": [{"order": "spins opposed in none of the Cu–Cu pairs at 5.82 Å, none at 5.95 Å and all at 5.97 Å", "energy_meV_per_magnetic_atom": -0.1}, {"order": "spins opposed in half of the Cu–Cu pairs at 5.82 Å, none at 5.95 Å and all at 5.97 Å", "energy_meV_per_magnetic_atom": -0.1}, {"order": "spins opposed in half of the Cu–Cu pairs at 5.82 Å, all at 5.95 Å and none at 5.97 Å", "energy_meV_per_magnetic_atom": -0.1}, {"order": "spins opposed in all of the Cu–Cu pairs at 5.82 Å, none at 5.95 Å and all at 5.97 Å", "energy_meV_per_magnetic_atom": -0.1}, {"order": "parallel spins", "energy_meV_per_magnetic_atom": 0}]}, "ground_state": {"method": "r²SCAN+U", "program": "dft", "energy_above_hull_meV_per_atom": 79}, "notes_on_the_results": {"notes": ["By their coarse meshes of k-points, the list's energies can be several meV off.", "The lowest orders that were compared lie within 1 meV per magnetic atom of each other, so in this method the crystal would order only below about 10 K, if at all, unless other pairs of spins couple more strongly.", "The magnetic order is undecided, since the lowest states are too close to rank with confidence. One of them has opposed spins and no net moment, and the values are for another.", "This is the lowest state found from nine collinear starts. The list's distances and energies, per Cu, are from rougher runs with fewer k-points, on the structure relaxed from parallel spins. The differences below zero are too small for those runs to tell, and the lowest had no final run. In the rougher runs, an opposed order at −0.1 meV per Cu has a gap in r²SCAN+U that is 0.06 eV wider than parallel spins'. The list leaves out further states, from 0.0 up.", "The electrons with a U may settle in several states, and this is the lowest that a search found in this cell."]}}